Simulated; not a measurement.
{"formula": "LaZn2Si2", "space_group": "P4/mmm", "property": "Bader charges", "method": {"name": "r²SCAN, with Bader's analysis of the density", "program": "our DFT code", "known_error": "In our tests on over 100 crystals, our DFT code's and VASP's mean charges of an element differed by 0.01 e in the median, and by about 0.3 e at most, in perchlorates, where our DFT code's match a calculation with all the electrons."}, "notes": ["A Bader charge is not an oxidation state: in a salt it's usually smaller, and in an alloy it also counts how the atoms share the space.", "Our own script averages the atoms' charges, and gives any maximum of the density on a bond between two like atoms of a non-metal or metalloid to those atoms.", "Electrons between the atoms, as in an electride, count as an atom's unless the density has a maximum there."], "caution": "The crystal's structure or ground state is in some doubt; see the notes after the results.", "values": {"mean_charges_e": {"La": 1.42, "Zn": 0.04, "Si": -0.75}, "mean_basin_volumes_Å3": {"La": 21.6, "Zn": 16.0, "Si": 20.0}}, "structure": {"cell": {"a": 4.141, "c": 5.462}, "sites": [["La", "1a", 0, 0, 0], ["Zn", "2e", 0, 0.5, 0.5], ["Si", "2h", 0.5, 0.5, 0.2135]], "relaxed_in": "r²SCAN", "starting_structure": "a guess, made by putting other elements into another crystal's structure, and relaxing or resizing it with learned potentials"}, "ground_state": {"method": "r²SCAN", "program": "our DFT code", "energy_above_hull_meV_per_atom": 81, "magnetic_order": "none"}, "notes_on_the_results": {"notes": ["The remaining notes are on the crystal's structure and ground state.", "Another structure of this formula, one from Alexandria in space group I4/mmm, lies 48 meV per atom below the crystal."]}, "run_times": {"this_property": ["Our DFT code, r²SCAN single point with Bader charges (5 atoms, 864 k-points): 12 s on 4 vCPUs (Intel Xeon)."]}}